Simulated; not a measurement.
{"formula": "Zr6TiGa2", "space_group": "P-62m", "property": "Bader charges", "method": {"name": "r²SCAN, with Bader's analysis of the density", "program": "our DFT code", "known_error": "In our tests on over 100 crystals, our DFT code's and VASP's mean charges of an element differed by 0.01 e in the median, and by about 0.3 e at most, in perchlorates, where our DFT code's match a calculation with all the electrons."}, "notes": ["Sites are numbered by element in the order of the structure's list, and are given only where an element's atoms differ by 0.05 e or more.", "A Bader charge is not an oxidation state: in a salt it's usually smaller, and in an alloy it also counts how the atoms share the space.", "Our own script averages the atoms' charges, and gives any maximum of the density on a bond between two like atoms of a non-metal or metalloid to those atoms.", "Electrons between the atoms, as in an electride, count as an atom's unless the density has a maximum there."], "values": {"mean_charges_e": {"Zr": 0.81, "Ti": -1.2, "Ga": -1.81}, "charges_of_unlike_sites_e": {"Zr1": 1.05, "Zr2": 0.57}, "mean_basin_volumes_Å3": {"Zr": 19.1, "Ti": 22.5, "Ga": 26.2}}, "structure": {"cell": {"a": 7.344, "c": 4.059}, "sites": [["Zr", "3f", 0.4175, 0, 0], ["Zr", "3g", 0.7507, 0, 0.5], ["Ti", "1a", 0, 0, 0], ["Ga", "2d", "1/3", "2/3", 0.5]], "relaxed_in": "r²SCAN", "starting_structure": "a calculated one from the Alexandria database"}, "ground_state": {"method": "r²SCAN", "program": "our DFT code", "energy_above_hull_meV_per_atom": 90, "magnetic_order": "none"}, "run_times": {"this_property": ["Our DFT code, r²SCAN single point with Bader charges (9 atoms, 588 k-points): 42 s on 4 vCPUs (AMD EPYC)."]}}